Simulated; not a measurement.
{"series": "Guests on Sr's site in SrBi2Ta2O9 (Cmc2_1)", "what_changes": "the guest", "about": "These values are gathered from the members' own records, and the series may have further members that aren't given here. A pair of members is compared in the methods that have both. The methods disagree on it if two put it in opposite orders, each by more than any stated margin, and it's otherwise too close to tell if one is within that margin. Signs are counted likewise. A percentage is null where the mean size is within the margin. Agreement between methods doesn't show that they're right.", "quantities": [{"quantity": "the donor level, at which it stops being positive, in eV below the conduction-band bottom", "methods_and_checks": ["Each member is one guest atom in a supercell at one k-point, corrected for the cell's size, and usually by a larger cell in r²SCAN, which in narrow gaps has four. With VASP its structures were searched for in PBEsol and relaxed in r²SCAN, with rVV10 where that is named. The hybrids HSE06 and DD-RSH-CAM, in our DFT code, start mainly from those and from each other's, and r²SCAN's levels are set against HSE06's band edges, so the three aren't independent. Spin–orbit coupling is left out. Where an element has several sites, members may be on different ones. A value that isn't settled is left out, and the members' own records have further doubts. On 104 measured levels r²SCAN was 14% of the gap off on average, which passed our mark. It missed on 3d metals on a site and in Ge. On 105 measured levels HSE06 was 13% of the gap off on average, which passed our mark. It missed on 3d metals on a site, on interstitials and in Ge. On 98 measured levels DD-RSH-CAM was 16% of the gap off on average, which passed our mark. It missed on 3d metals on a site, on interstitials, in Ge, on single acceptors, on interstitial hydrogen and on 3d metals. The tests of the method as it's run here weren't blind: the calculation, and our rules for which values count, were refined after results on those cases had been seen, though nothing was fitted to them. In earlier blind tests against measurement, all three passed our mark on hydrogen and missed it on single donors, and r²SCAN passed it on 3d metals and missed it on single acceptors. A level in the gap is never negative, so the tally of signs says nothing here."], "members": [{"member": "Li", "note": "It is (+1/−1) in HSE06 and DD-RSH-CAM. It rests on an O–O bond that is hardly bound to the guest, if at all, in HSE06. It isn't settled in r²SCAN. It was also given starting structures that our other runs suggested, which other members may have lacked.", "HSE06": 3.11, "DD-RSH-CAM": 3.32}, {"member": "B", "note": "A hydrogen-like model gives it in each method.", "r²SCAN": 0.0, "HSE06": 0.0, "DD-RSH-CAM": 0.0}, {"member": "C", "note": "It is (+2/0) in each method.", "r²SCAN": 0.5, "HSE06": 0.27, "DD-RSH-CAM": 0.44}, {"member": "Na", "note": "It is (+1/−1) in HSE06 and DD-RSH-CAM. It rests on an O–O bond that is hardly bound to the guest, if at all, in HSE06 and DD-RSH-CAM. It isn't settled in r²SCAN."}, {"member": "Al", "note": "A hydrogen-like model gives it in r²SCAN and HSE06. It isn't settled in DD-RSH-CAM.", "r²SCAN": 0.0, "HSE06": 0.0}, {"member": "Si", "note": "It is (+2/0) in each method.", "r²SCAN": 0.25, "HSE06": 0.25, "DD-RSH-CAM": 0.52}, {"member": "Ca", "note": "None is counted, though there may be one, in each method."}, {"member": "Mn", "note": "It isn't settled in DD-RSH-CAM. It has no larger supercell.", "r²SCAN": 1.9, "HSE06": 2.16}, {"member": "Co", "note": "It isn't settled in HSE06 and DD-RSH-CAM. At a charge of +4 the larger supercell gave no usable energy for its lowest state.", "r²SCAN": 2.24}, {"member": "Ga", "note": "It is (+1/−1) in each method.", "r²SCAN": 0.69, "HSE06": 0.71, "DD-RSH-CAM": 0.92}, {"member": "Cd", "note": "None is counted, though there may be one, in each method."}, {"member": "In", "note": "It is (+1/−1) in HSE06 and DD-RSH-CAM. It rests on a trapped carrier's orbital in r²SCAN.", "r²SCAN": 0.56, "HSE06": 0.56, "DD-RSH-CAM": 0.81}, {"member": "Sb", "note": "None is counted, though there may be one, in r²SCAN. It isn't settled in HSE06 and DD-RSH-CAM."}, {"member": "Ba", "note": "None was found in r²SCAN. None is counted, though there may be one, in HSE06. It isn't settled in DD-RSH-CAM."}, {"member": "Gd", "note": "A hydrogen-like model gives it in each method. Its 4f electrons are held in the core.", "r²SCAN": 0.0, "HSE06": 0.0, "DD-RSH-CAM": 0.0}, {"member": "Er", "note": "A hydrogen-like model gives it in each method. Its 4f electrons are held in the core.", "r²SCAN": 0.0, "HSE06": 0.0, "DD-RSH-CAM": 0.0}, {"member": "Hf", "note": "A hydrogen-like model gives it in each method.", "r²SCAN": 0.0, "HSE06": 0.0, "DD-RSH-CAM": 0.0}, {"member": "W", "note": "It isn't settled in HSE06.", "r²SCAN": 0.03, "DD-RSH-CAM": 0.17}, {"member": "Ir", "note": "It is (+1/−1) in each method.", "r²SCAN": 1.19, "HSE06": 1.02, "DD-RSH-CAM": 1.12}, {"member": "Pt", "note": "It is (+2/0) in each method.", "r²SCAN": 2.17, "HSE06": 2.42, "DD-RSH-CAM": 2.97}]}, {"quantity": "the acceptor level, at which it turns negative, in eV above the valence-band top", "methods_and_checks": ["Each member is one guest atom in a supercell at one k-point, corrected for the cell's size, and usually by a larger cell in r²SCAN, which in narrow gaps has four. With VASP its structures were searched for in PBEsol and relaxed in r²SCAN, with rVV10 where that is named. The hybrids HSE06 and DD-RSH-CAM, in our DFT code, start mainly from those and from each other's, and r²SCAN's levels are set against HSE06's band edges, so the three aren't independent. Spin–orbit coupling is left out. Where an element has several sites, members may be on different ones. A value that isn't settled is left out, and the members' own records have further doubts. On 104 measured levels r²SCAN was 14% of the gap off on average, which passed our mark. It missed on 3d metals on a site and in Ge. On 105 measured levels HSE06 was 13% of the gap off on average, which passed our mark. It missed on 3d metals on a site, on interstitials and in Ge. On 98 measured levels DD-RSH-CAM was 16% of the gap off on average, which passed our mark. It missed on 3d metals on a site, on interstitials, in Ge, on single acceptors, on interstitial hydrogen and on 3d metals. The tests of the method as it's run here weren't blind: the calculation, and our rules for which values count, were refined after results on those cases had been seen, though nothing was fitted to them. In earlier blind tests against measurement, all three passed our mark on hydrogen and missed it on single donors, and r²SCAN passed it on 3d metals and missed it on single acceptors. A level in the gap is never negative, so the tally of signs says nothing here."], "members": [{"member": "Li", "note": "It is (+1/−1) in HSE06 and DD-RSH-CAM. It rests on a trapped carrier's orbital in r²SCAN. It rests on an O–O bond that is hardly bound to the guest, if at all, in HSE06. It was also given starting structures that our other runs suggested, which other members may have lacked.", "r²SCAN": 0.84, "HSE06": 0.65, "DD-RSH-CAM": 1.12}, {"member": "B", "note": "None was found in each method."}, {"member": "C", "note": "None is counted, though there may be one, in each method."}, {"member": "Na", "note": "It is (+1/−1) in HSE06 and DD-RSH-CAM. It rests on a trapped carrier's orbital in r²SCAN. It rests on an O–O bond that is hardly bound to the guest, if at all, in HSE06 and DD-RSH-CAM.", "r²SCAN": 0.77}, {"member": "Al", "note": "None is counted, though there may be one, in r²SCAN and HSE06. It isn't settled in DD-RSH-CAM."}, {"member": "Si", "note": "None is counted, though there may be one, in each method."}, {"member": "Ca", "note": "None is counted, though there may be one, in each method."}, {"member": "Mn", "note": "None was found in HSE06. None is counted, though there may be one, in r²SCAN. It isn't settled in DD-RSH-CAM. It has no larger supercell."}, {"member": "Co", "note": "It isn't settled in HSE06 and DD-RSH-CAM. At a charge of +4 the larger supercell gave no usable energy for its lowest state.", "r²SCAN": 3.23}, {"member": "Ga", "note": "It is (+1/−1) in each method.", "r²SCAN": 3.07, "HSE06": 3.05, "DD-RSH-CAM": 3.51}, {"member": "Cd", "note": "None is counted, though there may be one, in each method."}, {"member": "In", "note": "It is (+1/−1) in HSE06 and DD-RSH-CAM. It rests on a trapped carrier's orbital in r²SCAN.", "r²SCAN": 3.3, "HSE06": 3.2, "DD-RSH-CAM": 3.63}, {"member": "Sb", "note": "None is counted, though there may be one, in r²SCAN. It isn't settled in HSE06 and DD-RSH-CAM."}, {"member": "Ba", "note": "None was found in r²SCAN. None is counted, though there may be one, in HSE06. It isn't settled in DD-RSH-CAM."}, {"member": "Ce", "note": "None is counted, though there may be one, in each method."}, {"member": "Gd", "note": "None is counted, though there may be one, in each method. Its 4f electrons are held in the core."}, {"member": "Er", "note": "None is counted, though there may be one, in each method. Its 4f electrons are held in the core."}, {"member": "Hf", "note": "None is counted, though there may be one, in each method."}, {"member": "W", "note": "None is counted, though there may be one, in each method."}, {"member": "Ir", "note": "It is (+1/−1) in each method.", "r²SCAN": 2.57, "HSE06": 2.74, "DD-RSH-CAM": 3.31}, {"member": "Pt", "note": "It is (0/−2) in each method.", "r²SCAN": 2.84, "HSE06": 3.01, "DD-RSH-CAM": 3.59}]}, {"quantity": "formation energy from the elements at 0 K, with the Fermi level in mid-gap, in eV", "methods_and_checks": ["The guest comes from its element at 0 K, and any atom that it replaces returns to its own, so no compound limits their chemical potentials. The Fermi level is in the middle of HSE06's gap, and each method has its own lowest charge there. The elements have r²SCAN's structures and magnetic orders in each method, but for weak moments and moves worth under 0.05 eV, and any change that r²SCAN found in a larger supercell is added in each. Unless it's noted otherwise, the r²SCAN and rev-vdW-DF2 values are VASP's, shifted by our DFT code's difference from it on single points in r²SCAN. The HSE06 value comes from the same code and supercells as its levels, with no dispersion forces. The rev-vdW-DF2 value comes from single points in VASP on r²SCAN's structures and spins, at each charge within 0.5 eV of the lowest in r²SCAN. HSE06's and rev-vdW-DF2's formation energies haven't been checked against measurements."], "members": [{"member": "Li", "note": "It was also given starting structures that our other runs suggested, which other members may have lacked.", "r²SCAN": 3.97, "HSE06": 3.7, "rev-vdW-DF2": 3.82}, {"member": "B", "r²SCAN": 2.8, "HSE06": 2.41, "rev-vdW-DF2": 2.85}, {"member": "C", "note": "The shift of VASP's values is 0.21 eV downwards.", "r²SCAN": 6.17, "HSE06": 5.64, "rev-vdW-DF2": 6.07}, {"member": "Na", "r²SCAN": 3.75, "HSE06": 3.61, "rev-vdW-DF2": 3.71}, {"member": "Al", "r²SCAN": 1.85, "HSE06": 1.58, "rev-vdW-DF2": 1.99}, {"member": "Si", "r²SCAN": 2.05, "HSE06": 1.84, "rev-vdW-DF2": 2.08}, {"member": "Ca", "r²SCAN": 0.11, "HSE06": 0.09, "rev-vdW-DF2": 0.1}, {"member": "Mn", "note": "The charge in mid-gap is 0 in r²SCAN, 0 in HSE06, +1 in rev-vdW-DF2. HSE06's value rests on elemental Mn, and a hybrid is poorly suited to a magnetic metal. It has no larger supercell.", "r²SCAN": 4.07, "HSE06": 3.13, "rev-vdW-DF2": 4.69}, {"member": "Co", "note": "The charge in mid-gap is 0 in r²SCAN, +1 in rev-vdW-DF2. At a charge of +4 the larger supercell gave no usable energy for its lowest state.", "r²SCAN": 6.18, "rev-vdW-DF2": 6.8}, {"member": "Ga", "r²SCAN": 4.44, "HSE06": 4.24, "rev-vdW-DF2": 4.39}, {"member": "Cd", "r²SCAN": 4.97, "HSE06": 4.96, "rev-vdW-DF2": 5.03}, {"member": "In", "r²SCAN": 4.21, "HSE06": 4.29, "rev-vdW-DF2": 4.35}, {"member": "Sb", "r²SCAN": 4.81, "HSE06": 4.67, "rev-vdW-DF2": 4.54}, {"member": "Ba", "r²SCAN": 0.5, "HSE06": 0.52, "rev-vdW-DF2": 0.42}, {"member": "Ce", "r²SCAN": -2.53, "rev-vdW-DF2": -2.26}, {"member": "Gd", "note": "The 4f electrons of Gd are held in the core, in the metal too, which may move all these values alike by some tenths of an eV. Its 4f electrons are held in the core.", "r²SCAN": -2.12, "HSE06": -2.21, "rev-vdW-DF2": -1.91}, {"member": "Er", "note": "The shift of VASP's values is 0.23 eV upwards. The 4f electrons of Er are held in the core, in the metal too, which may move all these values alike by some tenths of an eV. Its 4f electrons are held in the core.", "r²SCAN": -1.96, "HSE06": -2.05, "rev-vdW-DF2": -1.78}, {"member": "Hf", "note": "HSE06's value rests on elemental Hf, and a hybrid is poorly suited to a metal with partly filled d bands.", "r²SCAN": -1.72, "HSE06": -1.82, "rev-vdW-DF2": -1.53}, {"member": "W", "note": "HSE06's value rests on elemental W, and a hybrid is poorly suited to a metal with partly filled d bands. The shift of VASP's values is 0.39 eV downwards.", "r²SCAN": 2.78, "HSE06": 2.86, "rev-vdW-DF2": 2.83}, {"member": "Ir", "note": "HSE06's value rests on elemental Ir, and a hybrid is poorly suited to a metal with partly filled d bands.", "r²SCAN": 8.44, "HSE06": 7.84, "rev-vdW-DF2": 8.57}, {"member": "Pt", "note": "HSE06's value rests on elemental Pt, and a hybrid is poorly suited to a metal with partly filled d bands.", "r²SCAN": 8.33, "HSE06": 7.7, "rev-vdW-DF2": 8.35}], "agreement": {"margin": 0.1, "all methods": {"on_each_member's_sign": {"agree": 20, "disagree": 0, "too_close_to_tell": 1}, "on_each_pair's_order": {"agree": 200, "disagree": 5, "too_close_to_tell": 5}}, "rev-vdW-DF2 against r²SCAN": {"on_each_member's_sign": {"agree": 20, "disagree": 0, "too_close_to_tell": 1}, "on_each_pair's_order": {"agree": 202, "disagree": 3, "too_close_to_tell": 5}, "mean_difference": 0.0957, "mean_absolute_difference_as_percent_of_the_mean_size": 4.4, "mean_absolute_difference_in_changes_between_members_as_percent_of_their_mean_size": 6.2}, "HSE06 against r²SCAN": {"on_each_member's_sign": {"agree": 18, "disagree": 0, "too_close_to_tell": 1}, "on_each_pair's_order": {"agree": 166, "disagree": 1, "too_close_to_tell": 4}, "mean_difference": -0.234, "mean_absolute_difference_as_percent_of_the_mean_size": 7.0, "mean_absolute_difference_in_changes_between_members_as_percent_of_their_mean_size": 8.5}}}, {"quantity": "its charge with the Fermi level in mid-gap", "methods_and_checks": ["Each member is one guest atom in a supercell at one k-point, corrected for the cell's size, and usually by a larger cell in r²SCAN, which in narrow gaps has four. With VASP its structures were searched for in PBEsol and relaxed in r²SCAN, with rVV10 where that is named. The hybrids HSE06 and DD-RSH-CAM, in our DFT code, start mainly from those and from each other's, and r²SCAN's levels are set against HSE06's band edges, so the three aren't independent. Spin–orbit coupling is left out. Where an element has several sites, members may be on different ones. A value that isn't settled is left out, and the members' own records have further doubts. On 104 measured levels r²SCAN was 14% of the gap off on average, which passed our mark. It missed on 3d metals on a site and in Ge. On 105 measured levels HSE06 was 13% of the gap off on average, which passed our mark. It missed on 3d metals on a site, on interstitials and in Ge. On 98 measured levels DD-RSH-CAM was 16% of the gap off on average, which passed our mark. It missed on 3d metals on a site, on interstitials, in Ge, on single acceptors, on interstitial hydrogen and on 3d metals. The tests of the method as it's run here weren't blind: the calculation, and our rules for which values count, were refined after results on those cases had been seen, though nothing was fitted to them. In earlier blind tests against measurement, all three passed our mark on hydrogen and missed it on single donors, and r²SCAN passed it on 3d metals and missed it on single acceptors. In the tallies, a charge of 0 or two equal charges count as too close to tell."], "members": [{"member": "Li", "note": "It was also given starting structures that our other runs suggested, which other members may have lacked.", "r²SCAN": -1.0, "HSE06": -1.0, "DD-RSH-CAM": -1.0}, {"member": "B", "r²SCAN": 1.0, "HSE06": 1.0, "DD-RSH-CAM": 1.0}, {"member": "C", "r²SCAN": 2.0, "HSE06": 2.0, "DD-RSH-CAM": 2.0}, {"member": "Na", "r²SCAN": -1.0, "HSE06": -1.0, "DD-RSH-CAM": -1.0}, {"member": "Al", "r²SCAN": 1.0, "HSE06": 1.0}, {"member": "Si", "r²SCAN": 2.0, "HSE06": 2.0, "DD-RSH-CAM": 2.0}, {"member": "Ca", "r²SCAN": 0.0, "HSE06": 0.0, "DD-RSH-CAM": 0.0}, {"member": "Mn", "note": "It has no larger supercell.", "r²SCAN": 0.0, "HSE06": 0.0}, {"member": "Co", "note": "At a charge of +4 the larger supercell gave no usable energy for its lowest state.", "r²SCAN": 0.0}, {"member": "Ga", "r²SCAN": 1.0, "HSE06": 1.0, "DD-RSH-CAM": 1.0}, {"member": "Cd", "r²SCAN": 0.0, "HSE06": 0.0, "DD-RSH-CAM": 0.0}, {"member": "In", "r²SCAN": 1.0, "HSE06": 1.0, "DD-RSH-CAM": 1.0}, {"member": "Sb", "r²SCAN": 1.0, "HSE06": 1.0}, {"member": "Ba", "r²SCAN": 0.0, "HSE06": 0.0, "DD-RSH-CAM": 0.0}, {"member": "Ce", "r²SCAN": 2.0}, {"member": "Gd", "note": "Its 4f electrons are held in the core.", "r²SCAN": 1.0, "HSE06": 1.0, "DD-RSH-CAM": 1.0}, {"member": "Er", "note": "Its 4f electrons are held in the core.", "r²SCAN": 1.0, "HSE06": 1.0, "DD-RSH-CAM": 1.0}, {"member": "Hf", "r²SCAN": 2.0, "HSE06": 2.0, "DD-RSH-CAM": 2.0}, {"member": "W", "r²SCAN": 4.0, "HSE06": 4.0, "DD-RSH-CAM": 4.0}, {"member": "Ir", "r²SCAN": 1.0, "HSE06": 1.0, "DD-RSH-CAM": 1.0}, {"member": "Pt", "r²SCAN": 0.0, "HSE06": 0.0, "DD-RSH-CAM": 0.0}], "agreement": {"all methods": {"on_each_member's_sign": {"agree": 14, "disagree": 0, "too_close_to_tell": 5}, "on_each_pair's_order": {"agree": 129, "disagree": 0, "too_close_to_tell": 42}}, "HSE06 against r²SCAN": {"on_each_member's_sign": {"agree": 14, "disagree": 0, "too_close_to_tell": 5}, "on_each_pair's_order": {"agree": 129, "disagree": 0, "too_close_to_tell": 42}, "mean_difference": 0.0, "mean_absolute_difference_as_percent_of_the_mean_size": 0.0, "mean_absolute_difference_in_changes_between_members_as_percent_of_their_mean_size": 0.0}, "DD-RSH-CAM against r²SCAN": {"on_each_member's_sign": {"agree": 12, "disagree": 0, "too_close_to_tell": 4}, "on_each_pair's_order": {"agree": 95, "disagree": 0, "too_close_to_tell": 25}, "mean_difference": 0.0, "mean_absolute_difference_as_percent_of_the_mean_size": 0.0, "mean_absolute_difference_in_changes_between_members_as_percent_of_their_mean_size": 0.0}}}, {"quantity": "the distance from the guest to its nearest atom at that charge, in Å", "methods_and_checks": ["It is VASP's, in the first supercell, after a search in PBEsol, and wasn't checked against measurement. Each functional relaxes from the last one's structure, and stops once it's predicted to gain under 8 meV more (16 in r²SCAN, after its first step), so distances may be a few hundredths of an Å off its own minimum, or still the last one's."], "members": [{"member": "Li", "note": "It was also given starting structures that our other runs suggested, which other members may have lacked.", "r²SCAN": 2.07}, {"member": "B", "r²SCAN": 1.37}, {"member": "C", "r²SCAN": 1.28}, {"member": "Na", "r²SCAN": 2.54}, {"member": "Al", "r²SCAN": 1.85}, {"member": "Si", "r²SCAN": 1.65}, {"member": "Ca", "r²SCAN": 2.46}, {"member": "Mn", "note": "It has no larger supercell.", "r²SCAN": 2.17}, {"member": "Co", "note": "At a charge of +4 the larger supercell gave no usable energy for its lowest state.", "r²SCAN": 2.04}, {"member": "Ga", "r²SCAN": 1.89}, {"member": "Cd", "r²SCAN": 2.31}, {"member": "In", "r²SCAN": 2.2}, {"member": "Sb", "r²SCAN": 2.05}, {"member": "Ba", "r²SCAN": 2.61}, {"member": "Ce", "r²SCAN": 2.23}, {"member": "Gd", "note": "Its 4f electrons are held in the core.", "r²SCAN": 2.37}, {"member": "Er", "note": "Its 4f electrons are held in the core.", "r²SCAN": 2.33}, {"member": "Hf", "r²SCAN": 2.1}, {"member": "W", "r²SCAN": 1.73}, {"member": "Ir", "r²SCAN": 1.96}, {"member": "Pt", "r²SCAN": 2.01}]}]}